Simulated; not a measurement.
{"formula": "La2CuFeO6", "space_group": "P2_1/c", "property": "dielectric response", "method": {"name": "r²SCAN+U (U = 2.5 eV on Fe) finite displacements for the vibrations and the Born charges, by forces and Berry phases, and HSE06 perturbation theory for the electronic permittivity, at 0 K, in its magnetic order", "program": "dft", "known_error": "In our tests of this method on magnetic insulators in which HSE06 gave a value, most of them with a U, the electronic permittivity was typically 5% from the measured one (12 crystals, whose mean errors reached 10%), and the static one typically 7% (15, many measured at room temperature, whose mean errors reached 21%)."}, "notes": ["Perturbation theory here doesn't take r²SCAN with spin, so the electronic permittivity is HSE06's, on the same structure.", "The indices and the reflectance, at normal incidence, hold well below the gap and above the vibrations, and the polarisability is by Clausius and Mossotti's relation. A single permittivity is a mean over directions, and the single index and the reflectance follow from the mean electronic permittivity. The principal indices are listed lowest first, and the birefringence is their spread.", "Tensors have x along a and y in the plane of a and b, and a Born tensor is that of the atom at its site's listed position, with a row for each direction of the field. An element's sites are numbered in the structure's order.", "The listed frequencies are harmonic, at Γ and transverse, with each degenerate set given once. Stability away from Γ wasn't calculated.", "The remaining notes are on the crystal's structure and ground state.", "r²SCAN+U can choose the wrong magnetic order, or give one to a crystal that really has none."], "caution": "Some of these results are doubtful; see the notes after them.", "structure": {"cell": {"a": 5.529, "b": 5.503, "c": 9.547, "beta": 125.41}, "sites": [["La", "4e", 0.255, 0.0243, 0.7496], ["Cu", "2a", 0, 0, 0], ["Fe", "2d", 0.5, 0, 0.5], ["O", "4e", 0.1823, 0.0092, 0.251], ["O", "4e", 0.2628, 0.7234, 0.0367], ["O", "4e", 0.3133, 0.2251, 0.0369]], "relaxed_in": "r²SCAN+U (U = 2.5 eV on Fe)", "starting_structure": "a guess, made by putting other elements into another crystal's structure, and relaxing or resizing it with learned potentials"}, "values": {"static_permittivity": 29.1, "electronic_permittivity": 8.17, "ionic_permittivity": 21.0, "refractive_index": 2.86, "principal_refractive_indices": [2.826, 2.86, 2.891], "birefringence": 0.065, "reflectance_below_the_gap": 0.232, "electronic_polarisability_Å3_per_formula_unit": 19.9, "static_permittivity_tensor": [[28.3, 0, 0.1], [0, 30.7, 0], [0.1, 0, 28.4]], "electronic_permittivity_tensor": [[8.35, 0, 0.05], [0, 8.18, 0], [0.05, 0, 8.0]], "born_charges_e": [{"site": "La", "mean": 4.31, "tensor": [[4.53, -0.26, 0.27], [-0.27, 4.22, 0.03], [-0.24, -0.16, 4.17]]}, {"site": "Cu", "mean": 2.6, "tensor": [[2.63, -0.33, 0.71], [0.24, 2.55, 0.04], [-0.54, 0.11, 2.63]]}, {"site": "Fe", "mean": 4.8, "tensor": [[4.89, 0, 0.02], [-0.05, 4.72, -0.05], [-0.09, 0.02, 4.79]]}, {"site": "O1", "mean": -2.68, "tensor": [[-2.51, -0.07, -0.14], [-0.14, -2.04, 0], [0.52, -0.12, -3.5]]}, {"site": "O2", "mean": -2.65, "tensor": [[-2.79, 0.83, -0.27], [0.51, -3.0, 0.4], [0.04, 0.03, -2.17]]}, {"site": "O3", "mean": -2.67, "tensor": [[-2.99, -0.47, -0.23], [-0.81, -2.81, -0.21], [0.01, 0.2, -2.21]]}], "infrared_active_frequencies_cm-1": [78, 116, 122, 150, 156, 164, 170, 170, 215, 238, 241, 261, 268, 290, 293, 298, 305, 305, 309, 314, 330, 332, 341, 345, 386, 387, 473, 520, 528, 537, 542, 546, 561], "permittivity_that_each_adds": [0.0, 0.07, 0.57, 3.85, 3.51, 3.0, 0.02, 0.01, 0.0, 0.02, 0.02, 0.14, 0.0, 0.83, 0.0, 1.09, 0.03, 0.09, 0.46, 2.22, 1.43, 0.1, 0.4, 1.8, 0.04, 0.02, 0.03, 0.0, 0.01, 0.48, 0.4, 0.0, 0.32], "other_optical_frequencies_cm-1": [67, 98, 115, 128, 131, 137, 148, 171, 174, 253, 271, 305, 326, 337, 390, 402, 415, 432, 433, 439, 483, 522, 573, 609], "highest_polar_longitudinal_frequency_cm-1": 626}, "ground_state": {"method": "r²SCAN+U", "program": "dft", "energy_above_hull_meV_per_atom": 0, "magnetic_order": "ferrimagnetic"}, "notes_on_the_results": {"notes": ["Of the 21.0 that the ions add to the mean permittivity, 3.85 comes from the vibration at 150 cm⁻¹ (kinetic energy 44% La, 27% O, 16% Cu and 13% Fe), 3.51 from that at 156 cm⁻¹ (43% La, 28% O, 19% Cu and 11% Fe) and 3.00 from that at 164 cm⁻¹ (42% La, 25% O, 21% Cu and 13% Fe). The lowest vibration that adds 0.1 or more is at 122 cm⁻¹ (81% La and 11% Fe), and adds 0.57. The polar vibrations' mean frequency, weighted by what each adds and taken over inverse squares, is 193 cm⁻¹.", "The lowest optical vibration's kinetic energy is 79% La and 21% O, and the highest one's 100% O.", "Where the gap without exact exchange is narrow or closed, as it is here, HSE06's electronic permittivity can be far off.", "The structure's symmetry forbids piezoelectricity.", "For comparison, the crystal was relaxed again and calculated wholly in PBEsol, with a U of 7 eV on Cu and 3.5 eV on Fe. Its volume there is 0.9% larger. Its gap on the k-mesh is then 0.24 eV. That gives a mean electronic permittivity of 11.49 and a static one of 29.4, with the lowest vibration at 82 cm⁻¹. That relaxation, and any run in PBEsol with phonons or Berry phases, count in this record's times, but not in its values.", "The remaining notes are on the crystal's structure and ground state.", "The crystal has moments on Cu, which has no U, and in our tests on such compounds the gap in r²SCAN+U was typically a third of HSE06's."]}, "run_times": {"this_property": ["r²SCAN+U finite-difference Γ-point phonons with their ground state (20 atoms, 96 k-points, spin-polarised): 13 min on 16 vCPUs (Intel Xeon).", "r²SCAN+U single point with Berry-phase polarisation, 31 runs (20 atoms, 245 k-points, spin-polarised): 63 s to 2.8 min each on 16 vCPUs, summing to 55 min.", "HSE06 single point (20 atoms, 36 k-points, spin-polarised): 84 s on 16 vCPUs (Intel Xeon).", "HSE06 DFPT permittivity and Born charges with their ground state (20 atoms, 36 k-points, further k-points of its own for the field's response, spin-polarised): 26 min on 32 vCPUs (Intel Xeon).", "PBEsol+U single point, 12 runs (20 atoms, spin-polarised): from 18 s (36 k-points) to 30 s (24 k-points, light settings) on 4 vCPUs (Intel Xeon), summing to 5.2 min.", "PBEsol+U single point, 2 runs (20 atoms, spin-polarised): 35 s (160 k-points) and 41 s (192 k-points) on 16 vCPUs (Intel Xeon).", "PBEsol+U search for the lowest filling of the orbitals, 2 runs (20 atoms, 12 k-points, spin-polarised, light settings): 17 to 27 s each on 4 vCPUs (Intel Xeon).", "PBEsol+U relaxation (20 atoms, 72 k-points, spin-polarised, 14 steps): 59 s on 16 vCPUs (Intel Xeon).", "PBEsol+U single point with band energies, 2 runs (20 atoms, 160 k-points, spin-polarised): 35 s (bands at 165 k-points) and 55 s (bands at 50 k-points) on 16 vCPUs (Intel Xeon).", "PBEsol+U DFPT Γ-point phonons, permittivity and Born charges with their ground state (20 atoms, 160 k-points, further k-points of its own for the field's response, spin-polarised): 11 min on 16 vCPUs (Intel Xeon).", "Together these used 37 vCPU-hours."]}}